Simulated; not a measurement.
{"material": "amorphous Zr₄₈La₂₆Si₁₄Ti₁₂ oxide", "nominal_atomic_percent": {"La": 9.06, "O": 65.16, "Si": 4.88, "Ti": 4.18, "Zr": 16.72}, "how_its_cells_were_made": "The learned potential PET-MAD-S 1.6 cooled 6 melts of about 100 atoms (starting temperature 3900 to 4300 K) at 85 to 95 K/ps, with its pressure corrected to DFT's, to 45% of their starting temperature, and then to 300 K in a few ps. VASP, in r²SCAN+rVV10 without spin, then relaxed each glass's atoms and volume at 0 K. Springs kept the hot anions from pairing. So fast a quench leaves more disorder than a real glass has, and the composition may really crystallise or unmix.", "cell": "Number 3 of 6. One cell's values scatter about the glass's.", "atoms_in_the_cell": {"La": 10, "O": 67, "Si": 5, "Ti": 4, "Zr": 17}, "structure": {"method": "A learned potential's quench, last relaxed in r²SCAN+rVV10 by our DFT code.", "cubic_cell_side_angstrom": 11.103, "positions_angstrom": {"La": [[2.95, 3.15, 6.19], [9.71, 5.01, 1.49], [9.2, 1.68, 10.26], [1.17, 2.08, 1.31], [6.04, 3.08, 1.06], [2.93, 8.83, 1.2], [6.66, 9.92, 0.63], [2.46, 5.24, 2.3], [0.33, 4.51, 9.24], [7.01, 8.66, 4.81]], "O": [[0.58, 2.84, 6.14], [6.93, 2.05, 2.99], [2.93, 7.35, 3.08], [8.86, 3.67, 5.48], [4.94, 5.42, 1.6], [9.88, 2.56, 2.72], [4.47, 1.06, 3.96], [4.65, 5.45, 6.38], [3.72, 4.57, 4.23], [4.78, 10.93, 7.94], [8.44, 0.77, 4.59], [9.97, 5.8, 10.4], [4.03, 6.89, 8.5], [8.48, 7.09, 3.4], [10.37, 0.57, 1.09], [8.67, 10.05, 2.13], [4.61, 8.77, 6.4], [6.97, 6.48, 8.44], [4.56, 10.68, 1.6], [3.34, 9.62, 4.37], [10.91, 0.48, 4.99], [6.19, 10.81, 5.27], [9.92, 2.65, 8.1], [0.13, 9.4, 2.74], [5.21, 7.67, 0.4], [7.62, 6.3, 5.75], [6.32, 4.07, 4.85], [5.24, 1.85, 10.18], [7.63, 8.63, 7.1], [0.27, 6.6, 2.38], [11.0, 0.47, 9.18], [0.97, 8.57, 5.04], [2.27, 0.24, 2.62], [2.02, 1.87, 8.2], [0.8, 9.42, 0.1], [2.29, 6.98, 6.43], [9.2, 5.25, 7.95], [9.09, 9.8, 10.59], [7.08, 3.82, 8.52], [9.51, 10.94, 6.99], [2.93, 6.5, 0.26], [2.39, 4.81, 7.97], [10.77, 3.29, 0.02], [9.33, 9.38, 4.82], [5.38, 6.64, 4.23], [2.34, 0.78, 10.69], [3.78, 2.2, 1.67], [6.57, 9.21, 9.45], [3.34, 9.34, 9.76], [7.56, 1.08, 0.77], [4.48, 3.26, 8.21], [7.37, 2.07, 6.75], [1.24, 7.03, 8.64], [4.88, 1.75, 6.29], [7.51, 4.87, 2.7], [8.01, 3.83, 11.05], [1.14, 9.97, 7.59], [1.22, 3.5, 3.31], [10.04, 5.14, 3.99], [7.57, 0.54, 8.91], [9.81, 8.18, 8.24], [10.16, 7.06, 5.95], [2.32, 3.67, 10.86], [6.33, 8.62, 2.58], [7.76, 6.61, 0.51], [5.21, 5.18, 10.25], [2.25, 0.55, 5.75]], "Si": [[4.51, 6.22, 0.19], [2.58, 6.4, 7.94], [9.46, 10.88, 5.37], [5.11, 5.13, 4.85], [3.87, 0.78, 2.47]], "Ti": [[10.21, 9.88, 1.03], [8.18, 5.18, 4.4], [8.54, 3.48, 7.29], [8.61, 6.98, 7.2]], "Zr": [[5.93, 1.6, 8.21], [8.06, 5.49, 9.91], [3.28, 2.36, 9.8], [5.41, 5.11, 8.23], [10.47, 7.65, 3.82], [3.49, 7.7, 4.93], [4.86, 8.92, 8.53], [0.42, 1.02, 7.24], [8.42, 9.8, 8.59], [6.6, 6.74, 2.09], [1.52, 10.39, 9.64], [8.62, 0.99, 2.47], [1.39, 10.4, 4.23], [10.7, 3.26, 4.43], [0.42, 8.12, 7.08], [4.24, 10.88, 5.84], [6.47, 1.73, 4.9]]}}, "density": {"method": "The volume that VASP's r²SCAN+rVV10 gave after the learned potential's quench.", "known_error": "It was 4% from the measured density (root mean square) in 45 oxide glasses and dense films.", "g_per_cm3": 5.27}, "thermal_conductivity": {"method": "Calculated by the harmonic theory of Allen and Feldman, in r²SCAN+rVV10 without spin, by our plane-wave PAW DFT code. That relaxed the cell's atoms again at its volume, to 0.003 eV/Å, and found its force constants by perturbation theory, at 500 eV and Γ. They were interpolated to 4×4×4 wavevectors, with the long-ranged forces of the Born charges. A mode's diffusivity sums its couplings to the others by the heat flux, and we gave that sum's delta function a Gaussian's standard deviation of 1.1 meV, which is four spacings of the lower half of the modes. The modes have Bose–Einstein statistics, and the structure is frozen at every temperature. Anharmonicity, the long free paths of sound waves, any electrons' heat and a film's interfaces are left out.", "known_error": "It usually reads low, and it failed its check on films. For about 55 bulk oxide glasses at room temperature, it gave a median 0.8 of the measured value, and 0.65 to 1.1 for eight in ten. About a quarter of those were measured as diffusivities, which we multiplied by our own heat capacities. For 19 oxide and nitride films the median was 0.8 too, but that range was 0.5 to 1.6, and it predicted the changes between one laboratory's films no better than assuming none. In–Zn and In–Ga–Zn oxides read 0.45 to 0.75, and no oxide of Hf or Zr could be checked. Other temperatures are nearly unchecked, and the cold values can be much lower still, as Si₃N₄'s was at 100 K.", "cautions": ["Some of these results are doubtful; see the notes after them."], "at_300_k_w_per_m_k": 0.845, "along_x_y_and_z_at_300_k_w_per_m_k": [0.915, 0.744, 0.875], "by_temperature_w_per_m_k": {"100 K": 0.439, "150 K": 0.598, "200 K": 0.711, "250 K": 0.79, "300 K": 0.845, "400 K": 0.912, "500 K": 0.949, "600 K": 0.971}, "notes_on_the_results": {"cautions": ["In this cell, some interpolated modes away from Γ are imaginary, and are left out.", "In this cell, halving or doubling the Gaussian changes the value at 100 K by 15%."]}}, "dielectric_response": {"method": "Perturbation theory in r²SCAN+rVV10 by our DFT code, on a shifted 2×2×2 mesh, with the ions' part from the harmonic modes at Γ. One soft mode can dominate that part in a cell.", "known_error": "These weren't themselves checked against measurements. In 356 oxide cells both constants were a median 2% above those of a method in VASP, whose static constant erred by about 25% against measured oxides. That one was 1.6 to 1.8 times too high for five of nine films with much La or Zr, and only 0.4 to 0.6 of the four highest measured constants, those of Nb₂O₅, SrTa₂O₆, LaLuO₃ and a bismuth borate.", "electronic_dielectric_constant": 4.31, "static_dielectric_constant": 22.3, "mean_born_charges_e": {"La": 4.27, "O": -2.44, "Si": 3.35, "Ti": 4.79, "Zr": 4.99}}, "run_times": ["r²SCAN+rVV10 relaxation, perturbation theory with a field and Allen–Feldman sums in our DFT code (103 atoms): 688 s on 16 vCPUs (AMD EPYC)."]}